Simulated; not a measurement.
{"formula": "Y2Zn3", "space_group": "Cmcm", "property": "relaxed structure and formation energy", "method": {"name": "r²SCAN", "program": "dft", "known_error": "On alloys and other crystals with few anions or none in our tests, it missed measured formation enthalpies by 0.05 eV per atom and volumes by 1.5% on average. Its competing phases and elements may have used any of our builds. Put on one zero, their energies agreed within 0.13 meV per atom in nine of ten, but about one magnetic run in fifty ended in another state."}, "notes": ["A learned potential took the relaxation's first steps, and DFT finished it. No distortion of lower symmetry was looked for, except any that an order of spins or orbitals brings, so the crystal may be unstable against one.", "The hull is built from a list of measured and predicted phases of these elements, in the same method. Most of those were relaxed by a learned potential and then loosely by DFT, which in a few left the potential's cell as it was.", "In our tests the cohesive energies of 22 transition metals missed by 0.4 eV per atom on average, and a compound carries its elements' errors in proportion.", "The states at the Fermi level are averaged over about 0.1 eV.", "A label such as Y1 counts that element's sites, in the structure's order.", "The formation energy is relative to hcp Y (ferromagnetic in r²SCAN, unlike the real metal; the moments lower that metal by about 40 meV per Y atom) and hcp Zn.", "Our list of phases has no other structure of this formula, so none was compared."], "caution": "Some of these results are doubtful; see the notes after them.", "values": {"formation_energy_eV_per_atom": -0.401, "energy_above_hull_meV_per_atom": 25, "cohesive_energy_eV_per_atom": 2.93, "band_gap_eV": 0.0, "states_at_fermi_level_per_eV_per_atom": 0.68, "unenhanced_sommerfeld_coefficient_mJ_per_K2_per_mol_of_atoms": 1.6, "density_g_per_cm3": 5.8, "volume_Å3_per_atom": 21.43, "magnetic_order": "ferromagnetic", "kind_of_order_is_decided_in_this_method": false, "net_moment_μB_per_formula_unit": 0.42, "dimensions_of_bonding": 3, "is_polar": false, "nearest_neighbours_Å": {"Zn–Zn": 2.51, "Y–Zn": 3.02}, "neighbours": {"Y1": "12 Zn at 3.11 to 3.18 Å and 2 Y at 3.66 Å", "Y2": "7 Zn (2 at 3.02, 4 at 3.03 and 1 at 3.28 Å) and 6 Y (4 at 3.65 and 2 at 3.66 Å)", "Zn1": "3 Zn (1 at 2.51 and 2 at 2.59 Å) and 6 Y (2 at 3.02 and 4 at 3.11 Å)", "Zn2": "3 Zn (1 at 2.51 and 2 at 2.52 Å) and 6 Y (2 at 3.13 and 4 at 3.14 Å)", "Zn3": "2 Zn at 2.59 Å (115° apart) and 7 Y (4 at 3.03, 2 at 3.18 and 1 at 3.28 Å)"}, "lowest_mixture_of_other_formulas": [{"formula": "YZn2", "space_group": "Imma", "share_of_atoms": 0.6, "formation_energy_eV_per_atom": -0.453, "structure_is_by_analogy": true}, {"formula": "YZn", "space_group": "Pm-3m", "share_of_atoms": 0.4, "formation_energy_eV_per_atom": -0.385, "structure_is_from": "the Materials Project"}], "energy_above_that_mixture_meV_per_atom": 25}, "structure": {"cell": {"a": 3.664, "b": 26.665, "c": 4.386}, "sites": [["Y", "4c", 0, 0.0717, 0.25], ["Y", "4c", 0, 0.7926, 0.25], ["Zn", "4c", 0, 0.3825, 0.25], ["Zn", "4c", 0, 0.4767, 0.25], ["Zn", "4c", 0, 0.6694, 0.25]], "relaxed_in": "r²SCAN", "before_relaxation": {"source": "a calculated one from the Alexandria database", "space_group": "Cmcm", "cell": {"a": 3.639, "b": 26.822, "c": 4.457}, "sites": [["Y", "4c", 0, 0.0726, 0.25], ["Y", "4c", 0, 0.7917, 0.25], ["Zn", "4c", 0, 0.382, 0.25], ["Zn", "4c", 0, 0.4768, 0.25], ["Zn", "4c", 0, 0.6709, 0.25]]}}, "notes_on_the_results": {"notes": ["The relaxed crystal is itself among the listed phases, one from Alexandria.", "The magnetic order is undecided, since the lowest states are too close to rank with confidence. DFT often gives a metal weak moments that the real one lacks, so this one's may not be real."]}, "run_times": {"relaxation_and_ground_state": ["The learned potential PET-MAD, first guess at the structure, which DFT may not use (10 atoms): 16 s on 4 vCPUs (Intel Xeon).", "r²SCAN single point, 5 runs (10 atoms): from 11 s (160 k-points, light settings) to 54 s (160 k-points, spin-polarised, light settings) on 4 vCPUs (AMD EPYC), summing to 2.3 min.", "r²SCAN single point, 11 runs (spin-polarised): from 10 s (10 atoms, 288 k-points, light settings) to 3.5 min (40 atoms, 72 k-points, light settings) on 16 vCPUs (AMD EPYC), summing to 8.9 min.", "r²SCAN relaxation, 2 runs (spin-polarised, 4 steps): 22 s (10 atoms, 200 k-points) and 74 s (20 atoms, 320 k-points) on 16 vCPUs (AMD EPYC).", "r²SCAN single point with band energies (10 atoms, 640 k-points, bands at 179 k-points, spin-polarised): 33 s on 16 vCPUs (AMD EPYC).", "Together these used 3.1 vCPU-hours."]}}